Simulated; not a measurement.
{"formula": "As4O6", "space_group": "Fd-3m", "property": "refractive index and optical absorption", "method": {"name": "r²SCAN+rVV10 by independent particles, moved to HSE06's gap, without excitons, local fields, phonons or spin–orbit coupling", "program": "dft", "known_error": "In our tests on three crystals of molecules or rare-gas atoms the refractive index was 6 to 9% too high, partly because their relaxed cells are denser than the measured ones."}, "notes": ["The onsets rest on HSE06's gap, which is too narrow in such crystals, and leave out excitons, which lower a real edge and so take back much of that error, or reverse it. In our two tests, that gap lay 0.3 and 0.4 eV above the measured edge of absorption.", "Coordinates of k are in the reciprocal axes of the conventional cell.", "The remaining notes are on the crystal's structure and ground state.", "A real form can lie above another if it is made at high pressure or temperature. DFT can also misrank two forms, as r²SCAN puts rutile above anatase, and hcp Co above bcc.", "In a crystal of molecules, the gap in r²SCAN+rVV10 was typically 35 to 45% narrower than by G₀W₀ in our tests."], "caution": "The crystal's structure or ground state is in some doubt; see the notes after the results.", "structure": {"origin_choice": 2, "cell": {"a": 10.925}, "sites": [["As", "32e", 0.2299, 0.2299, 0.2299], ["O", "48f", 0.3018, 0.125, 0.125]], "relaxed_in": "r²SCAN+rVV10", "starting_structure": "a measured one from the Crystallography Open Database"}, "values": {"refractive_index_at_long_wavelengths": 1.88, "electronic_permittivity": 3.54, "refractive_index_at_589_nm": 1.92, "abbe_number": 32, "onset_of_direct_absorption_at_1_per_μm_eV": 5.47, "onset_above_band_gap_eV": 0.07, "onset_of_direct_absorption_at_10_per_μm_eV": 5.61, "direct_absorption_at_589_nm_per_μm": 0, "efficiency_of_an_ideal_solar_cell_0.5_μm_thick_by_direct_absorption_percent": 0.0}, "measured": ["The measured refractive index is 1.748, on a powder (Swanson and Tatge, 1953).", "An index that is measured with visible or near-infrared light lies above its long-wavelength limit, and the more so the nearer the light is to the gap.", "Measured: refractive index 1.755 (cubic (arsenolite), single crystal, at 589 nm)."], "ground_state": {"method": "r²SCAN+rVV10", "program": "dft", "energy_above_hull_meV_per_atom": 8, "magnetic_order": "none"}, "notes_on_the_results": {"notes": ["Every transition is moved up by 0.90 eV, which makes the least direct gap 5.47 eV, as in HSE06. The band gap in HSE06 is 5.40 eV, and without phonons nothing is absorbed between the two.", "The transition across r²SCAN+rVV10's least direct gap, at a point near k = (0.47, 0, 0), is weak: its Kane energy 2|p|²/m is 0.63 eV, as a mean over polarisations. That is summed over the 2 transitions within about 0.03 eV of the lowest. The first transition at that point whose mean Kane energy is 1 eV or more lies 0.56 eV higher.", "Up to 12 eV, the mean ε₂, smoothed by 0.1 eV, has peaks of 6.3 at 7.4 eV, 4.0 at 8.6 eV and 3.4 at 10.2 eV.", "The remaining notes are on the crystal's structure and ground state.", "The crystal lies 8 meV per atom above another structure of this formula, a measured one (COD 9009693) in space group P2_1/c, whose strongest bonds, judged by their lengths, form layers."]}, "run_times": {"this_property": ["HSE06 single point with band energies (20 atoms, 16 k-points, bands at 4 k-points): 29 s on 16 vCPUs (AMD EPYC).", "r²SCAN+rVV10 single point with independent-particle optics (20 atoms, 4×4×4 k-mesh, 163 bands, k·p interpolation between the k-points): 42 s on 4 vCPUs (AMD EPYC).", "r²SCAN+rVV10 single point with independent-particle optics (20 atoms, 4×4×4 k-mesh, 1 k-point for the optics, 41 empty bands): 23 s on 4 vCPUs (AMD EPYC).", "Together these used 12 vCPU-minutes."]}}